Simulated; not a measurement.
{"formula": "Cu2In2SeS3", "space_group": "C2", "property": "band gap", "method": {"name": "HSE06, without phonons or spin–orbit coupling, but for the values that name the coupling", "program": "dft", "known_error": "In our tests on 80 compounds of Cu or Ag, HSE06 missed the measured gap by 0.35 eV on average, and was usually too narrow."}, "notes": ["The change that spin–orbit coupling makes to the gap is from HSE06 made self-consistent with it."], "structure": {"cell": {"a": 12.567, "b": 5.592, "c": 5.586, "beta": 116.3}, "sites": [["Cu", "4c", 0.1324, 0, 0.3984], ["In", "4c", 0.1263, 0.4806, 0.8718], ["Se", "2a", 0, 0.7727, 0], ["S", "2b", 0, 0.2086, 0.5], ["S", "4c", 0.25, 0.7367, 0.7243]], "relaxed_in": "r²SCAN", "starting_structure": "a calculated one from the Open Quantum Materials Database"}, "values": {"band_gap_eV": 1.09, "gap_type": "direct", "valence_top_at": "Γ", "conduction_bottom_at": "Γ", "least_direct_gap_eV": 1.09, "band_gap_with_spin_orbit_eV": 1.08, "least_direct_gap_with_spin_orbit_eV": 1.08}, "measured": ["Measured on CuInS1.5Se0.5 (alloy, I-42d): band gap 1.3 eV (film, spray pyrolysis).", "Measured on CuInSe0.5S1.5 (alloy, I-42d): band gap 1.33 eV (film, 295 K, optical transmission)."], "ground_state": {"method": "r²SCAN", "program": "dft", "energy_above_hull_meV_per_atom": 3, "band_gap_eV": 0.29, "magnetic_order": "none"}, "run_times": {"this_property": ["HSE06 single point, 2 runs (8 atoms): 46 s (75 k-points) and 87 s (100 k-points) on 16 vCPUs (AMD EPYC).", "r²SCAN+SOC single point with band energies (8 atoms, 75 k-points, with a search for the band edges): 90 s on 16 vCPUs (AMD EPYC).", "HSE06+SOC single point (8 atoms, 75 k-points): 7.8 min on 16 vCPUs (AMD EPYC).", "Together these used 3.1 vCPU-hours."]}}